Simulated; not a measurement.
{"step": "MoH2* → MoH* + H*", "face": "tetragonal MoSi₂(112)", "about": "Part of a network of reactions for the thermal atomic layer deposition of MoSi2 on itself. The slab was cut from the crystal at rev-vdW-DF2's lattice (a = 3.215, c = 7.867 Å), and is 8.3 Å thick, with its lowest 57% of atoms held and Si outermost. In rev-vdW-DF2 it had the lowest surface energy of 19 endings of 9 low-index faces that aren't polar, each in its smallest cell, at chemical potentials midway between those of the film's equilibria with its two neighbouring solids. In rev-vdW-DF2's tests of this slab with Cl, CO and an adatom, a finer k-mesh than the energies' moved an energy of adsorption by up to 0.02 eV (1.8%), a wider cell (where the site was the same) by 0.03 eV (2.3%), and more held layers by 0.09 eV (7.4%), where the percentages are of those energies' mean size. Its outer atoms shift off their symmetric places, in patterns that lie within 0.02 eV a cell of one another. The film is taken to be this form of the crystal, though it may grow in another, or be amorphous.", "method": "Plane-wave PAW DFT in our DFT code. rev-vdW-DF2 made the structures and vibrations, from starts that learned potentials proposed, and r²SCAN+rVV10, optB88-vdW and RPBE are single points on those structures. optB88-vdW is close kin to rev-vdW-DF2, so their agreement shows little, and RPBE has no dispersion, so it binds large fragments too weakly. A star marks what is adsorbed. Each fragment is alone in its cell on a clean face, where a film that grows is crowded and rough. Energies are electronic, with no zero-point energy unless they say so. The slab is Mo24Si60, with its lowest 48 atoms held, in a cell of 1.24 nm² by 22.5 Å, with a dipole correction. Its k-mesh is 2×2 shifted for structures and 3×3 for energies, which are extrapolated from a Gaussian smearing of 0.2 eV. Each energy had a search for lower electronic states. rev-vdW-DF2's also tested for a magnet, and the other methods have spin only where it found one. Wavenumbers are with the slab held still, so by the reduced mass the stretch of a bond to one of its atoms is too low, by up to about half where that atom is much the lighter. Reactants and products are each at their lowest found, and apart, from runs that aren't among those timed here. Atoms count as bonded within 1.22 times the sum of their covalent radii plus 0.1 Å, and hollows of different stacking aren't told apart.", "search": "The learned potential PET-MAD began 18 scans and 40 guesses with the bonds half made, and refined the lowest, which it also tried at 24 other places. Another learned potential climbed from 32 copies of the lowest tops. DFT tried 4 of the lowest paths, and a lower one may exist. Moves between sites and conformers are taken to be faster than the step. One calculator jumped between all these structures, which is the likely cause of any warning on its trajectory's energy.", "known_errors": ["Against 15 barriers of small molecules on Ru, Rh, Ir and NiAl, derived from measurements (three are those of functionals that match molecular beams, one of them RPBE), the mean absolute error was 0.41 eV (46% of the mean size) in rev-vdW-DF2, 0.50 (55%) in r²SCAN+rVV10, 0.35 (39%) in optB88-vdW and 0.16 (18%) in RPBE. On average rev-vdW-DF2 put the 7 from the gas 0.56 eV (77%) too low, the 5 splittings on the surface 0.29 eV (31%) too low and the 3 recombinations 0.28 eV (22%) too high. In rev-vdW-DF2, 29 differences between them of over 0.2 eV (0.87 on average) were 58% off, and 86% had the right sign. So rev-vdW-DF2 missed our pass mark (0.2 eV and 25%, with differences under 50% off and 85% right in sign). RPBE met it. Trends between faces are barely tested. No measured case had a halogen, a precursor or a large ligand, or was on Mo or a silicide.", "In all 26 whole reactions that were checked against tabulated enthalpies (of metal halides, carbonyls and RuO₄), all four methods put the way from the gaseous precursor to the film too far uphill, by a mean 1.6 to 1.9 eV a molecule (47% to 57% of the mean size). Their spread doesn't show this error, and how it's shared among the steps is unknown.", "A random 162 steps were searched again on PET-MAD alone, about three times as hard and from another seed. In rev-vdW-DF2 its top was over 0.1 eV lower (about 14% of a typical barrier) in 24, and that much higher in 11. Only 10 of the lower ones were converged saddles that lead to the products, and those were at most 0.5 eV lower.", "As a test of the program alone, VASP made r²SCAN+rVV10 single points on the same structures for 1099 steps of smaller fragments without spin. Its barriers differed from our DFT code's by a mean 0.004 eV (0.6% of their mean size), and by at most 0.03."], "outcome": "The top is a saddle that was converged on DFT's forces, with a negative curvature along its mode. DFT relaxations from its two sides gave the structures before and after it. Those could stop at 0.05 eV/Å, so either may be a shelf and no true minimum.", "top_above_the_reactants_eV": {"rev-vdW-DF2": 0.62, "r²SCAN+rVV10": 0.71, "optB88-vdW": 0.63, "RPBE": 0.65, "range": "0.09 eV, 14% of their mean size (0.09 eV without RPBE)"}, "reaction_energy_eV": {"rev-vdW-DF2": -0.07, "r²SCAN+rVV10": -0.08, "optB88-vdW": -0.11, "RPBE": -0.14, "range": "0.07 eV, of values near zero (0.04 eV without RPBE)", "signs": "agree"}, "rates": {"about": "By transition-state theory, at kT/h over the highest in free energy of the top and the two sides, with no tunnelling, diffusion or count of equivalent paths. Where two fragments meet, a constant is per site, and is to be multiplied by both coverages. The adsorbate's atoms vibrate harmonically on a rigid slab, with imaginary modes and those under 50 cm⁻¹ raised to that, which understates the entropy of what is loosely bound.", "°C": [200, 300, 400], "forward": {"rev-vdW-DF2_zero_point_change_to_the_top_eV": -0.03, "rev-vdW-DF2_prefactor_over_the_top_at_300_°C_per_s": "1.0e+13", "log10_rate_constant_per_s": {"rev-vdW-DF2": [6.7, 7.8, 8.6], "r²SCAN+rVV10": [5.7, 7.0, 7.9], "optB88-vdW": [6.6, 7.8, 8.6], "RPBE": [6.3, 7.5, 8.4], "range": [1.0, 0.8, 0.7], "range_without_RPBE": [1.0, 0.8, 0.7]}}, "backward": {"rev-vdW-DF2_zero_point_change_to_the_top_eV": -0.05, "rev-vdW-DF2_prefactor_over_the_top_at_300_°C_per_s": "8.0e+12", "log10_rate_constant_per_s": {"rev-vdW-DF2": [6.1, 7.3, 8.2], "r²SCAN+rVV10": [5.0, 6.4, 7.4], "optB88-vdW": [5.6, 6.9, 7.8], "RPBE": [5.0, 6.4, 7.4], "range": [1.1, 0.9, 0.8], "range_without_RPBE": [1.1, 0.9, 0.8]}}}, "in_rev-vdW-DF2": {"apart": {"MoH2*": "Mo to 2 Mo and 5 Si; H to 1 Si (×2)", "MoH*": "Mo to 2 Mo and 5 Si; H to 1 Si", "H*": "H to 1 Si"}, "along_the_path": {"before": {"eV_against_the_top_on_the_structures_mesh": -0.05, "parting_Mo1–H2_Å": 1.92, "bonded": "Mo to 2 Mo and 5 Si; H to 1 Mo; H to 1 Si"}, "top": {"eV_against_the_top_on_the_structures_mesh": 0.0, "parting_Mo1–H2_Å": 2.39, "bonded": "Mo to 2 Mo and 5 Si; H to 1 Mo; H to 1 Si"}, "after": {"eV_against_the_top_on_the_structures_mesh": -0.05, "parting_Mo1–H2_Å": 3.18, "bonded": "Mo to 2 Mo and 5 Si; H to 1 Mo; H to 1 Si"}}, "at_the_top": {"bonds_to_the_slab_Å": {"Mo1–Si(s)": [2.41, 2.47, 2.5, 2.52, 2.52], "Mo1–Mo(s)": [3.11, 3.29], "H2–Mo(s)": [1.78], "H3–Si(s)": [1.71]}, "own_bonds_Å": {"Mo1–H3": 1.94}, "bader_charge_e": -0.65, "bader_charges_e": {"Mo1": 0.16, "H2": -0.28, "H3": -0.53}, "work_function_eV": {"clean": 4.58, "with_it": 4.45}, "d_band_centre_of_the_bonded_atoms_when_clean_eV": -0.28, "largest_move_of_a_slab_atom_Å": 0.34, "wavenumbers_cm-1": "317i 181 192 224 464 661 804 1330 1551", "structure_Å": "Mo1 0.00 0.00 0.71; H2 -0.62 2.31 0.70; H3 -1.64 0.44 1.63; Si(s) 0.13 -0.01 -1.75; Mo(s) 2.60 -0.80 -1.15; Mo(s) -0.66 2.46 -1.07; Si(s) -1.49 -1.63 -0.49; Si(s) 1.76 1.45 -0.33; Si(s) 0.91 -2.27 0.10; Si(s) -2.20 0.74 0.05"}}, "run_times": ["a search for a fragment's poses with the learned potential PET-MAD (87 atoms): 228 s on 16 vCPUs (Intel Xeon).", "a search for a step's saddles with the learned potential PET-MAD (87 atoms): 1,537 s on 16 vCPUs (Intel Xeon).", "rev-vdW-DF2 search for a saddle and its ends in our DFT code, with the learned potential PET-MAD choosing the steps, 2 runs (87 atoms): 535 to 561 s each on 16 vCPUs (AMD EPYC).", "rev-vdW-DF2 relaxation of a slab in our DFT code (84 atoms): 23 s on 16 vCPUs (AMD EPYC).", "rev-vdW-DF2 single point on a slab in our DFT code, with a search for lower electronic states, 3 runs (84 to 87 atoms): 14 to 215 s each on 16 vCPUs (AMD EPYC).", "r²SCAN+rVV10 single point on a slab in our DFT code, with a search for lower electronic states, 2 runs (84 to 87 atoms): 67 to 85 s each on 16 vCPUs (AMD EPYC).", "optB88-vdW single point on a slab in our DFT code, with a search for lower electronic states, 2 runs (84 to 87 atoms): 35 to 36 s each on 16 vCPUs (AMD EPYC).", "RPBE single point on a slab in our DFT code, with a search for lower electronic states, 2 runs (84 to 87 atoms): 15 to 31 s each on 16 vCPUs (AMD EPYC).", "searches for saddles and their ends with a learned potential, and not DFT (87 atoms): 24 s on one shared H100.", "rev-vdW-DF2 force constants of an adsorbate by finite differences in our DFT code (87 atoms): 168 s on 16 vCPUs (AMD EPYC)."]}